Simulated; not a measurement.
{"formula": "LuYO3", "space_group": "P6_3/mmc", "property": "elastic stiffness", "method": {"name": "r²SCAN, from the stresses under strains of about 1% with the atoms relaxed, at 0 K", "program": "dft", "known_error": "In our tests of r²SCAN on semiconductors and insulators without moments, the bulk modulus was typically 6% from the measured one (167 crystals), and the shear modulus 4%, mostly too high (57)."}, "notes": ["The constants are the independent ones, in Voigt's notation, with x along a and y in the plane of a and b.", "The first three moduli are a polycrystal's, as Hill's means of Reuss's and Voigt's bounds, and they give the sound speeds and the Debye temperature. The hydrostatic bulk modulus is a single crystal's, in the limit of zero pressure. The minimum conductivity is Cahill's estimate of what vibrations alone would carry in the same solid fully disordered, at high temperature, and isn't the crystal's.", "An elastically stable crystal can still have unstable vibrations.", "The remaining notes are on the crystal's structure and ground state.", "The gap in r²SCAN is typically 20 to 30% too narrow, by our tests."], "caution": "The crystal's structure or ground state is in some doubt; see the notes after the results.", "values": {"bulk_modulus_GPa": 152, "shear_modulus_GPa": 67.2, "young_modulus_GPa": 176, "poisson_ratio": 0.31, "elastically_stable": true, "elastic_constants_GPa": {"C11": 260, "C12": 145, "C13": 89.8, "C33": 220, "C44": 72.0}, "density_g_per_cm3": 7.08, "hydrostatic_bulk_modulus_GPa": 150, "bulk_modulus_bounds_GPa": [150, 154], "shear_modulus_bounds_GPa": [66.5, 68.0], "universal_anisotropy_index": 0.14, "bulk_over_shear_modulus": 2.27, "young_moduli_along_x_y_z_GPa": [171, 171, 181], "linear_compressibilities_along_x_y_z_per_TPa": [1.79, 1.79, 3.08], "longitudinal_sound_speed_km_per_s": 5.85, "transverse_sound_speed_km_per_s": 3.08, "mean_sound_speed_km_per_s": 3.44, "debye_temperature_K": 419, "minimum_lattice_thermal_conductivity_W_per_m_K": 1.1}, "structure": {"cell": {"a": 3.648, "c": 12.694}, "sites": [["Lu", "2c", "1/3", "2/3", 0.25], ["Y", "2a", 0, 0, 0], ["O", "2b", 0, 0, 0.25], ["O", "4f", "1/3", "2/3", 0.0782]], "relaxed_in": "r²SCAN", "starting_structure": "a calculated one from the Materials Project"}, "ground_state": {"method": "r²SCAN", "program": "dft", "energy_above_hull_meV_per_atom": 75, "magnetic_order": "none"}, "notes_on_the_results": {"notes": ["The remaining notes are on the crystal's structure and ground state.", "Another structure of this formula, one built by analogy with a form of TmYO₃, in space group C2, lies 73 meV per atom below the crystal."]}, "run_times": {"this_property": ["r²SCAN relaxation in a fixed cell for the elastic constants, 4 runs (10 atoms, 192 k-points): from 7 s (3 steps) to 18 s (4 steps) on 4 vCPUs (AMD EPYC), summing to 53 s."]}}